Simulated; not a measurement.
{"formula": "Na4BaCu3F12", "space_group": "Im-3", "property": "electric field gradients and quadrupole couplings", "method": {"name": "r²SCAN+U (U = 3 eV on Cu)", "program": "dft", "known_error": "In our tests on 74 crystals, none a known magnet or with a U, 83 quadrupole couplings lay typically 10% from the measured ones, but small ones can be far off, and in four salts with nearly degenerate d orbitals Fe's Mössbauer splittings were mostly 1.6 to 3 times too large."}, "notes": ["The gradients are for atoms at rest. Vzz is the tensor's principal value of largest size. A coupling is the size of eQVzz/h, for the isotope's tabulated quadrupole moment Q (Stone, IAEA, INDC(NDS)-0833, 2021).", "The gradients are those of the magnetic state, whose order, uneven filling of the orbitals or slight distortion can give a site a gradient or an asymmetry that the structure's symmetry forbids. Where it makes a site's atoms differ, the largest is given. An NQR line leaves out the hyperfine field of that order, which would split it.", "The remaining notes are on the crystal's structure and ground state.", "In our tests on five chlorides and bromides, the gap in r²SCAN with a U was up to 1.5 eV too narrow. We have tested no fluoride, whose gap may be several eV too narrow.", "r²SCAN+U can choose the wrong magnetic order, or give one to a crystal that really has none."], "caution": "The crystal's structure or ground state is in some doubt; see the notes after the results.", "structure": {"cell": {"a": 8.019}, "sites": [["Na", "8c", 0.25, 0.25, 0.25], ["Ba", "2a", 0, 0, 0], ["Cu", "6b", 0, 0.5, 0.5], ["F", "24g", 0, 0.1581, 0.3236]], "relaxed_in": "r²SCAN+U (U = 3 eV on Cu)", "starting_structure": "a calculated one from the Alexandria database"}, "values": {"sites": {"Na": {"Vzz_1e21_V_per_m2": 0.68, "asymmetry": 0.0, "isotope": "23Na", "quadrupole_coupling_size_MHz": 1.71, "highest_NQR_line_MHz": 0.854}, "Ba": {"Vzz_1e21_V_per_m2": 0.0}, "Cu": {"Vzz_1e21_V_per_m2": -14.4, "asymmetry": 0.2, "Vzz_axis": "along ⟨100⟩", "isotope": "63Cu", "quadrupole_coupling_size_MHz": 76.6, "highest_NQR_line_MHz": 38.5}, "F": {"Vzz_1e21_V_per_m2": 8.45, "asymmetry": 0.07}}}, "ground_state": {"method": "r²SCAN+U", "program": "dft", "energy_above_hull_meV_per_atom": 31, "magnetic_order": "ferromagnetic", "kind_of_order_is_decided_in_this_method": false}, "notes_on_the_results": {"notes": ["By Löwdin's projections, Cu's d orbitals hold 9.17 electrons, and dxy + dx²−y² − (dxz + dyz)/2 − dz² is −0.74, with z along the axis of Vzz. These counts move charge from anions to cations, so they compare only between sites with like neighbours, and to about 0.03 electron. A positive imbalance makes Vzz more positive, but uneven p orbitals, which aren't counted, often outweigh it.", "The remaining notes are on the crystal's structure and ground state.", "Another structure of this formula, one from the Materials Project in space group Ia-3, lies 27 meV per atom below the crystal.", "The magnetic order is undecided, since the lowest states are too close to rank with confidence.", "The electrons with a U may settle in several states, and this is the lowest that a search found in this cell."]}, "run_times": {"this_property": ["r²SCAN+U single point with electric field gradients (20 atoms, 6×6×6 k-mesh, spin-polarised): 23 s on 16 vCPUs (Intel Xeon).", "r²SCAN+U single point (20 atoms, 6×6×6 k-mesh, spin-polarised): 20 s on 16 vCPUs (Intel Xeon).", "Together these used 11 vCPU-minutes."]}}